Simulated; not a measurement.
{"formula": "Pd4Au3Sn2", "space_group": "C2/m", "property": "Bader charges", "method": {"name": "r²SCAN, with Bader's analysis of the density", "program": "our DFT code", "known_error": "In our tests on over 100 crystals, our DFT code's and VASP's mean charges of an element differed by 0.01 e in the median, and by about 0.3 e at most, in perchlorates, where our DFT code's match a calculation with all the electrons."}, "notes": ["Sites are numbered by element in the order of the structure's list, and are given only where an element's atoms differ by 0.05 e or more.", "A Bader charge is not an oxidation state: in a salt it's usually smaller, and in an alloy it also counts how the atoms share the space.", "Our own script averages the atoms' charges, and gives any maximum of the density on a bond between two like atoms of a non-metal or metalloid to those atoms.", "Electrons between the atoms, as in an electride, count as an atom's unless the density has a maximum there.", "The values leave out spin–orbit coupling."], "structure": {"cell": {"a": 8.665, "b": 4.155, "c": 8.687, "beta": 102.44}, "sites": [["Pd", "4i", 0.0019, 0, 0.3217], ["Pd", "4i", 0.3301, 0, 0.1119], ["Au", "2a", 0, 0, 0], ["Au", "4i", 0.3392, 0, 0.4494], ["Sn", "4i", 0.3292, 0, 0.7802]], "relaxed_in": "r²SCAN", "starting_structure": "a calculated one from the Alexandria database"}, "values": {"mean_charges_e": {"Pd": -0.2, "Au": -0.3, "Sn": 0.86}, "charges_of_unlike_sites_e": {"Pd1": -0.18, "Pd2": -0.23, "Au1": -0.35, "Au2": -0.28}, "mean_basin_volumes_Å3": {"Pd": 16.3, "Au": 18.5, "Sn": 16.0}}, "ground_state": {"method": "r²SCAN", "program": "our DFT code", "energy_above_hull_meV_per_atom": 35, "magnetic_order": "none"}, "run_times": {"this_property": ["Our DFT code, r²SCAN single point with Bader charges (9 atoms, 576 k-points): 15 s on 16 vCPUs (AMD EPYC)."]}}